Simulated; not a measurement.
{"formula": "CaBi2", "space_group": "Cmcm", "property": "sound speeds, the Debye temperature, and rough estimates of the thermal conductivity", "method": {"name": "Christoffel's equation for sound, starting from the crystal as relaxed in rVV10", "program": "VASP 6.6.1", "run_in": "rVV10", "by_quantity": ["Debye temperature, longitudinal speed of sound, transverse speed of sound: rVV10, from the elastic constants"], "in_general": "The elastic constants, from strained cells in the ground state's own method, give the speeds and the Debye temperature. Cahill's model gives the conductivity of a glass, and Slack's formula a rough one for the crystal, with no scattering calculated and the anharmonicity guessed from Poisson's ratio. In our test on 51 measured crystals, with r²SCAN's elastic constants, Slack's was typically off by a factor of 2.6, either way. The ground state's own program gives the stresses. Our own scripts fit the elastic constants to them, and apply the published formulas."}, "values": {"longitudinal_sound_speed_of_a_polycrystal_in_km/s": 2.78, "shear_sound_speed_of_a_polycrystal_in_km/s": 1.45, "Debye_mean_of_the_sound_speeds_in_km/s": 1.6, "highest_sound_speed_in_any_direction_in_km/s": 3.2, "lowest_sound_speed_in_any_direction_in_km/s": 1.18, "acoustic_impedance_of_a_polycrystal_in_MRayl": 22.0, "Debye_temperature_from_the_elastic_constants_in_K": 150, "least_lattice_thermal_conductivity_at_300_K_by_Cahill's_model_in_W/(m_K)": 0.31, "lattice_thermal_conductivity_at_300_K_by_Slack's_formula_in_W/(m_K)": null}, "structure": {"cell": {"a": 4.791, "b": 17.364, "c": 4.608}, "sites": [["Ca", "4c", 0, 0.099, 0.25], ["Bi", "4c", 0, 0.4346, 0.25], ["Bi", "4c", 0, 0.7416, 0.25]], "relaxed_in": "rVV10", "starting_structure": "a measured one from the Crystallography Open Database"}, "notes_on_the_results": {"notes": ["Sound, from the elastic constants by VASP's rVV10: in a polycrystal 2.78 km/s lengthwise and 1.45 in shear, from a bulk modulus of 39.0 GPa, a shear modulus of 16.7 GPa and a density of 7.94 g/cm³. Its acoustic impedance is 22.0 MRayl.", "The three waves' speeds in km/s are 2.89, 1.88 and 1.25 along a; 2.57, 1.47 and 1.25 along b; 2.82, 1.88 and 1.47 along c. Over all directions they range from 1.18 to 3.20.", "Debye temperature: 150 K, from a mean speed of 1.60 km/s, which is over the single crystal's directions and weights the slowest waves most.", "Cahill's model gives 0.31 W/(m K) at 300 K for the conductivity that its lattice would have as a glass, which is roughly the least that it could have.", "In rVV10 it is a metal, whose electrons carry and scatter heat, so Slack's estimate is left out."]}, "run_times": {"this_calculation": ["The learned potential PET-OMat, finite-difference Hessian to precondition DFT's relaxation, 6 runs (6 atoms): 8 to 10 s each on 4 vCPUs (Intel Xeon), summing to 53 s.", "VASP, rVV10 relaxation in a fixed cell for the elastic constants, 6 runs (6 atoms, 2,940 k-points): from 64 min (3 steps) to 2.0 h (6 steps) on 16 vCPUs, summing to 8.4 h.", "Together these used 135 vCPU-hours."]}}